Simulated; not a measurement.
{"series": "Sn in the voids of amorphous equal alloys of Ru", "what_changes": "the other metal", "about": "These values are gathered from the members' own records, and the series may have further members that aren't given here. A pair of members is compared in the methods that have both. The methods disagree on it if two put it in opposite orders, each by more than any stated margin, and it's otherwise too close to tell if one is within that margin. Signs are counted likewise. A percentage is null where the mean size is within the margin. Agreement between methods doesn't show that they're right.", "quantities": [{"quantity": "the mean solution energy of an extra atom that was put into a void, against its element, in eV", "methods_and_checks": ["Plane-wave PAW DFT, on paths that a learned potential proposed, in cells of 100 to 120 atoms that learned potentials quenched. The other methods are single points on them, and PBEsol's and RPBE's are scaled to their own volumes. This missed its check. In 16 scored cases in glasses of metals alone, the main method's mean barrier was on average 48% from the measured activation energy of diffusion (Hahn et al., 1987; Dörner and Mehrer, 1991; Sharma et al., 1994; Faupel et al., 2003; Rigoni et al., 2024), and too low in all, where our mark was 20%. So these single hops' barriers and rates shouldn't be taken for those of long-range diffusion. Changes between guests in one glass were off by a mean of 0.18 eV, or 65% of their measured size, and 8 of the 8 over 0.3 eV had the right sign. Ag's mean barrier in CuZr was 32% over a doubtful measurement that we had set aside beforehand. No solution energy was checked. Sites differ, so in nitrides and carbides a case's mean solution energy has a standard error of about 0.24 eV (34% of its typical size), and its mean barrier one of 0.23 eV (18%). In other hosts those are 0.16 eV (26%) and 0.18 eV (16%)."], "members": [{"member": "amorphous Ru₅₀Zr₅₀", "note": "In 3 of 6 places it took a host atom's site. Its record has doubts on 1 of 6 places.", "r²SCAN": -0.39, "PBEsol": -0.43, "RPBE": -0.24}, {"member": "amorphous Ru₅₀Ta₅₀", "note": "In 4 of 6 places it took a host atom's site. Its record has doubts on 2 of 6 places.", "r²SCAN": 0.43, "PBEsol": 0.44, "RPBE": 0.54}], "agreement": {"margin": 0.05, "all methods": {"on_each_member's_sign": {"agree": 2, "disagree": 0}, "on_each_pair's_order": {"agree": 1, "disagree": 0}}, "PBEsol against r²SCAN": {"on_each_member's_sign": {"agree": 2, "disagree": 0}, "on_each_pair's_order": {"agree": 1, "disagree": 0}, "mean_difference": -0.015, "mean_absolute_difference_as_percent_of_the_mean_size": 6.1, "mean_absolute_difference_in_changes_between_members_as_percent_of_their_mean_size": 6.1}, "RPBE against r²SCAN": {"on_each_member's_sign": {"agree": 2, "disagree": 0}, "on_each_pair's_order": {"agree": 1, "disagree": 0}, "mean_difference": 0.13, "mean_absolute_difference_as_percent_of_the_mean_size": 31.7, "mean_absolute_difference_in_changes_between_members_as_percent_of_their_mean_size": 4.9}}}, {"quantity": "the mean barrier of the lowest single hop that was found from where it came to rest, in eV", "methods_and_checks": ["Plane-wave PAW DFT, on paths that a learned potential proposed, in cells of 100 to 120 atoms that learned potentials quenched. The other methods are single points on them, and PBEsol's and RPBE's are scaled to their own volumes. This missed its check. In 16 scored cases in glasses of metals alone, the main method's mean barrier was on average 48% from the measured activation energy of diffusion (Hahn et al., 1987; Dörner and Mehrer, 1991; Sharma et al., 1994; Faupel et al., 2003; Rigoni et al., 2024), and too low in all, where our mark was 20%. So these single hops' barriers and rates shouldn't be taken for those of long-range diffusion. Changes between guests in one glass were off by a mean of 0.18 eV, or 65% of their measured size, and 8 of the 8 over 0.3 eV had the right sign. Ag's mean barrier in CuZr was 32% over a doubtful measurement that we had set aside beforehand. No solution energy was checked. Sites differ, so in nitrides and carbides a case's mean solution energy has a standard error of about 0.24 eV (34% of its typical size), and its mean barrier one of 0.23 eV (18%). In other hosts those are 0.16 eV (26%) and 0.18 eV (16%)."], "members": [{"member": "amorphous Ru₅₀Zr₅₀", "note": "In 3 of 6 places it took a host atom's site. Its record has doubts on 1 of 6 places.", "r²SCAN": 1.19, "PBEsol": 1.25, "RPBE": 1.11}, {"member": "amorphous Ru₅₀Ta₅₀", "note": "In 4 of 6 places it took a host atom's site. Its record has doubts on 2 of 6 places.", "r²SCAN": 1.7, "PBEsol": 1.68, "RPBE": 1.55}], "agreement": {"margin": 0.05, "all methods": {"on_each_member's_sign": {"agree": 2, "disagree": 0}, "on_each_pair's_order": {"agree": 1, "disagree": 0}}, "PBEsol against r²SCAN": {"on_each_member's_sign": {"agree": 2, "disagree": 0}, "on_each_pair's_order": {"agree": 1, "disagree": 0}, "mean_difference": 0.02, "mean_absolute_difference_as_percent_of_the_mean_size": 2.8, "mean_absolute_difference_in_changes_between_members_as_percent_of_their_mean_size": 15.7}, "RPBE against r²SCAN": {"on_each_member's_sign": {"agree": 2, "disagree": 0}, "on_each_pair's_order": {"agree": 1, "disagree": 0}, "mean_difference": -0.115, "mean_absolute_difference_as_percent_of_the_mean_size": 8.0, "mean_absolute_difference_in_changes_between_members_as_percent_of_their_mean_size": 13.7}}}, {"quantity": "the mean energy at that hop's top, against the guest's element, in eV", "methods_and_checks": ["Plane-wave PAW DFT, on paths that a learned potential proposed, in cells of 100 to 120 atoms that learned potentials quenched. The other methods are single points on them, and PBEsol's and RPBE's are scaled to their own volumes. This missed its check. In 16 scored cases in glasses of metals alone, the main method's mean barrier was on average 48% from the measured activation energy of diffusion (Hahn et al., 1987; Dörner and Mehrer, 1991; Sharma et al., 1994; Faupel et al., 2003; Rigoni et al., 2024), and too low in all, where our mark was 20%. So these single hops' barriers and rates shouldn't be taken for those of long-range diffusion. Changes between guests in one glass were off by a mean of 0.18 eV, or 65% of their measured size, and 8 of the 8 over 0.3 eV had the right sign. Ag's mean barrier in CuZr was 32% over a doubtful measurement that we had set aside beforehand. No solution energy was checked. Sites differ, so in nitrides and carbides a case's mean solution energy has a standard error of about 0.24 eV (34% of its typical size), and its mean barrier one of 0.23 eV (18%). In other hosts those are 0.16 eV (26%) and 0.18 eV (16%)."], "members": [{"member": "amorphous Ru₅₀Zr₅₀", "note": "In 3 of 6 places it took a host atom's site. Its record has doubts on 1 of 6 places.", "r²SCAN": 0.8, "PBEsol": 0.82, "RPBE": 0.86}, {"member": "amorphous Ru₅₀Ta₅₀", "note": "In 4 of 6 places it took a host atom's site. Its record has doubts on 2 of 6 places.", "r²SCAN": 2.13, "PBEsol": 2.12, "RPBE": 2.09}], "agreement": {"margin": 0.05, "all methods": {"on_each_member's_sign": {"agree": 2, "disagree": 0}, "on_each_pair's_order": {"agree": 1, "disagree": 0}}, "PBEsol against r²SCAN": {"on_each_member's_sign": {"agree": 2, "disagree": 0}, "on_each_pair's_order": {"agree": 1, "disagree": 0}, "mean_difference": 0.005, "mean_absolute_difference_as_percent_of_the_mean_size": 1.0, "mean_absolute_difference_in_changes_between_members_as_percent_of_their_mean_size": 2.3}, "RPBE against r²SCAN": {"on_each_member's_sign": {"agree": 2, "disagree": 0}, "on_each_pair's_order": {"agree": 1, "disagree": 0}, "mean_difference": 0.01, "mean_absolute_difference_as_percent_of_the_mean_size": 3.4, "mean_absolute_difference_in_changes_between_members_as_percent_of_their_mean_size": 7.5}}}]}